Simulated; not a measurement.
{"formula": "Sm3SbO7", "space_group": "Cmcm", "property": "lattice thermal conductivity", "of": {"temperature_K": 600}, "method": {"name": "the phonons' Boltzmann equation with three-phonon, four-phonon and isotope scattering, and wave-like tunnelling between branches, on forces from r²SCAN", "program": "Our DFT code, phono3py 4.13 and FourPhonon 1.3, with our own scripts for the force constants", "known_error": "In our tests near 300 K, some in PBEsol, crystals that were too anharmonic for this method or had imaginary modes came out at 0.3 to 4 times the measured value."}, "notes": ["The crystal is taken as perfectly ordered, and any mixing of its elements on one kind of site, as in a solid solution, would usually lower the conductivity, and greatly if their masses differ widely.", "An element's sites are numbered in the order in which the structure lists them.", "Wavevectors q are in the reciprocal axes of the conventional cell. After ≡ comes the shortest equivalent one.", "Our tests of these vibrations against measurement had no crystal with a partly filled 4f shell in the core.", "The values leave out spin–orbit coupling.", "The remaining notes are on the crystal's structure and ground state.", "Sm is calculated as trivalent, with its 4f electrons held in the core, so their moment and levels are left out. Its PAW file is pslibrary's, regenerated with an added f projector that was set by agreement with VASP.", "Sm's empty 4f level may really lie below the conduction band, and narrow the gap.", "The gap in r²SCAN is usually too narrow, unless a real 4f level lies inside it.", "The ground state's values with spin–orbit coupling are our DFT code's without it, plus the changes that VASP finds in r²SCAN, since our DFT code can't add it with our PAW files that hold 4f electrons in the core."], "caution": "Some of these results are doubtful; see the notes after them.", "structure": {"cell": {"a": 7.566, "b": 10.726, "c": 7.614}, "sites": [["Sm", "4a", 0, 0, 0], ["Sm", "8g", 0.2338, 0.2667, 0.25], ["Sb", "4b", 0, 0.5, 0], ["O", "4c", 0, 0.1353, 0.25], ["O", "4c", 0, 0.4362, 0.25], ["O", "4c", 0, 0.8703, 0.25], ["O", "16h", 0.1925, 0.3772, 0.5289]], "relaxed_in": "r²SCAN", "starting_structure": "a calculated one from the Materials Project"}, "values": {"conductivity_W_per_m_K": null}, "ground_state": {"method": "r²SCAN", "program": "our DFT code", "energy_above_hull_meV_per_atom": 0, "magnetic_order_without_4f_moments": "none"}, "notes_on_the_results": {"notes": ["The conductivity isn't settled, since at 600 K the calculated widths of its phonons are on average 17.2% of their frequencies, counting none as over 100%, and we trust this perturbation theory only up to 8%. Without four-phonon scattering, whose calculated rates are unsure once they are so high, the mean width would be 10.7%. The fitted force constants give no imaginary phonon.", "The solution itself came to 1.24 W/(m K), as a mean over directions. That and the figures below may be far off, and count as no values. In our tests, crystals that were too anharmonic mostly came out at 0.4 to 0.9 times their measured conductivities, but CuI at 4 times. The force constants were fitted to the forces in 64 randomly displaced supercells, with Born charges found by perturbation theory in our DFT code with r²SCAN.", "By direction, the solution came to 1.05 W/(m K) along a, 1.07 along b and 1.61 along c.", "The heat capacity is 2.76 MJ/(m³ K). In displacements as large as classical thermal motion's, the cubic forces are 20% of the harmonic ones. The strongest bonds set that figure, which says little of a loosely held atom. Over all the modes, most of which carry little heat, the phonons' widths are on average 17.2% of their frequencies, and would be 10.7% without four-phonon scattering. Four-phonon collisions make 31% of the scattering of those that carry the heat.", "Half of the heat is carried by phonons below 104 cm⁻¹, and nine tenths below 557, in a spectrum that reaches 756. Half is carried by free paths of over 1.4 nm, in modes that hold 1.5% of the heat capacity. Half is carried by phonons that are faster than 2.9 km/s, and half by those that live longer than 0.51 ps. These medians follow whichever modes still carry the heat, so more scattering can raise them.", "By frequency, in steps of 100 cm⁻¹ from zero, the shares of the heat are 49, 17, 9, 8, 5, 4 and 7%, with 1% above 700. By branch, counted from the lowest at each wavevector, the first 6 carry 3, 12, 6, 2, 24 and 1%, and the other 60 together 51%.", "These are the 8 modes with the largest shares of the heat on this mesh of 250 wavevectors, each with its number of equivalent wavevectors, its frequency, speed and lifetime, and their joint share: branch 5 at q = (0, 0, 1/5), ×2, 55 cm⁻¹, 6.0 km/s, 8.2 ps, 11.1%; branch 2 at q = (1/5, 0, 0), ×2, 30 cm⁻¹, 3.2 km/s, 18 ps, 7.1%; branch 5 at q = (0, 1/5, 1/5), ×4, 68 cm⁻¹, 6.0 km/s, 2.9 ps, 6.0%; branch 2 at q = (0, 0, 1/5), ×2, 32 cm⁻¹, 3.6 km/s, 9.1 ps, 4.5%; branch 5 at q = (0, 1/5, 0), ×2, 38 cm⁻¹, 6.1 km/s, 3.8 ps, 3.2%; branch 3 at q = (0, 2/5, 1/5), ×4, 49 cm⁻¹, 3.0 km/s, 5.0 ps, 2.0%; branch 3 at q = (0, 2/5, 0), ×2, 46 cm⁻¹, 3.4 km/s, 5.6 ps, 1.4%; branch 4 at q = (1/5, 0, 0), ×2, 50 cm⁻¹, 5.0 km/s, 1.0 ps, 1.0%. The modes nearest Γ also stand for the longer waves that the mesh misses, so their shares, and those of the lowest frequencies, depend on the mesh. The four-phonon rates are sampled at random, so the lifetime and share of a mode that is scattered mostly that way can be far off.", "It would be 51% higher without four-phonon scattering, the same with one isotope of each element, and the same by relaxation times. Tunnelling between modes gives 52% of it, or 0.65 W/(m K), which is left out of the shares of the heat above. Our own correction for the longest sound waves, which phono3py's mesh samples poorly, gives 7% of the conductivity. In grains of 100 nm, whose walls scatter every phonon, it is 1.17 W/(m K), or 94% as much. That includes 0.65 W/(m K) of tunnelling, which was calculated again with the walls' scattering added to the modes' widths. Of the heat in those grains, tunnelling aside, half is carried below 136 cm⁻¹ and nine tenths below 590, and the lowest three branches carry 19%. With tunnelling, the conductivity within such a grain is 0.99 W/(m K) along a, 1.04 along b and 1.48 along c. Tunnelling isn't calculated again for the mean values without four-phonon scattering and with one isotope of each element, but is held at 0.65 W/(m K).", "By the fitted force constants, the lowest optical mode at Γ is 32 cm⁻¹, moving the atoms mostly along a, with 94% of its kinetic energy on Sm (86% on Sm1); and the lowest mode of the waves that double the cell, at the zone-boundary point q = (1, 0, 0) ≡ (0, 1, 0), is 25 cm⁻¹, moving the atoms mostly along a, with 94% of its kinetic energy on Sm (90% on Sm1). Under 40 cm⁻¹ the fit can be off by tens of cm⁻¹, and can hide a weak instability. A mode can be low because its atoms are heavy, so these shares needn't show which atom is held most loosely.", "At 600 K its phonons are strongly damped. Heat then also shifts their frequencies, which is left out, and can change the value by a third or more. The 4f levels of Sm, which scatter phonons and hold heat in a real crystal, are left out.", "A separate calculation of its harmonic spectrum, by frozen waves, found no imaginary mode at its own wavevectors."]}, "run_times": {"this_property": ["Drawing of randomly displaced supercells: 2 s on 4 vCPUs (AMD EPYC).", "Our DFT code, r²SCAN single point, 56 runs: from 10 s (110 atoms, 2 k-points) to 30 s (110 atoms, 2×2×2 k-mesh) on 16 vCPUs (AMD EPYC), summing to 16 min.", "Our DFT code, r²SCAN single point, 12 runs: from 15 s to 27 s (both of those: 66 atoms, 4 k-points) on 4 vCPUs (AMD EPYC), summing to 4.2 min.", "Our DFT code, r²SCAN DFPT permittivity and Born charges with their ground state (22 atoms, 36 k-points, 144-point k-mesh for the field's response in a reduced basis): 2.2 min on 16 vCPUs (AMD EPYC).", "phono3py and FourPhonon, phonon Boltzmann transport with three-phonon scattering and randomly sampled four-phonon processes, after a fit of force constants to given forces (22 atoms, 250 three-phonon q-points): 4.4 min on 16 vCPUs (AMD EPYC).", "Together these used 6.2 vCPU-hours."]}}